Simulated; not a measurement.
{"formula": "WO3", "space_group": "R-3c", "property": "surface energy and band edges", "of": {"face": "(1 0 -1 1)", "termination": "half a plane of O, with O at 0.28 Å and W at 1.07 Å beneath it as cut"}, "method": {"name": "r²SCAN on a slab, with HSE06 for the band edges that are marked so", "program": "dft", "known_error": "In our tests on ten faces, ionisation energies were on average 0.4 eV off in HSE06 and 0.8 in r²SCAN, and up to 1.1 and 1.7 too low (MgO), and seven faces' affinities 0.3 and 0.4 eV off on average, and up to 0.9 and 1.2; the surface energy is untested."}, "notes": ["The band edges are the crystal's own, and leave out the face's states in the gap.", "The cut leaves half of one plane on each side, and a face that ends in a whole plane can have very different values.", "The cut breaks 12.3 W–O (1.90 Å) bonds per nm², for the two new faces together.", "The slab is bare and stoichiometric. A learned potential (PET-OMat) chose its cut and starting positions, from which r²SCAN relaxed it, with its middle held. A reconstruction may have been missed.", "The remaining notes are on the crystal's structure and ground state.", "The gap in r²SCAN is typically 20 to 30% too narrow, by our tests.", "With spin–orbit coupling a gap in r²SCAN is usually too narrow, so it needn't be nearer the real one than the gap without."], "caution": "Some of these results are doubtful; see the notes after them.", "values": {"surface_energy_J_per_m2": 0.69, "ionisation_energy_eV": 9.22, "electron_affinity_eV": 7.87, "ionisation_energy_hse06_eV": 10.04, "electron_affinity_hse06_eV": 7.89, "gap_at_face_eV": 1.16, "filled_surface_states_above_valence_top_eV": 0.19, "tensile_surface_stress_averaged_over_directions_N_per_m": -1.2, "outer_atoms_move_out_from_slab_middle_A": {"O": 0.51}}, "measured": ["Measured on WO3 (P21/c): electron affinity 6.4 eV."], "structure": {"cell": {"a": 5.245, "c": 13.153}, "sites": [["W", "6b", 0, 0, 0], ["O", "18e", 0.4353, 0, 0.25]], "relaxed_in": "r²SCAN", "starting_structure": "a calculated one from the Open Quantum Materials Database", "slab": {"atoms": 80, "thickness_A": 21.5, "surface_cell": {"a": 5.25, "b": 9.28, "gamma": 90.0}}}, "ground_state": {"method": "r²SCAN", "program": "dft", "energy_above_hull_meV_per_atom": 40, "magnetic_order": "none"}, "notes_on_the_results": {"notes": ["Relaxing moves O atoms by up to 2.2 Å, so the values are of a face that has rearranged, and may no longer end as it was cut.", "The surface energy isn't converged with thickness: a thinner slab gives 0.57 J/m².", "The surface stress isn't converged with thickness: a thinner slab gives -2.4 N/m.", "The values leave out spin–orbit coupling, which takes the crystal's gap from 1.35 to 1.23 eV, and can move both band edges.", "Another cut of this face, which the learned potential puts about as low or lower, wasn't calculated to the end or failed a check.", "The remaining notes are on the crystal's structure and ground state.", "The crystal lies 40 meV per atom above another structure of this formula, a measured one (COD 2106293) in space group P-1."]}, "run_times": {"this_property": ["The learned potential PET-OMat, first guess at the structure, which DFT may not use (8 atoms): 9 s on 4 vCPUs (Intel Xeon).", "The learned potential PET-OMat, screening and relaxations of candidate slabs, 4 runs (at most 128 atoms): from 1.9 min (1 face) to 20 min (12 faces) on 16 vCPUs, summing to 28 min.", "r²SCAN single point, 9 runs (cell with vacuum): from 7 s (56 atoms, 4 k-points) to 3.5 min (80 atoms, 48 k-points) on 16 vCPUs, summing to 6.8 min.", "r²SCAN single point, 7 runs: from 6 s (8 atoms, 135 k-points) to 63 s (8 atoms, 1,872 k-points) on 4 vCPUs (AMD EPYC), summing to 2.7 min.", "r²SCAN relaxation in a fixed cell, 7 runs (cell with vacuum): from 16 s (32 atoms, 12 k-points, 9 steps) to 80 s (48 atoms, 8 k-points, 12 steps) on 16 vCPUs, summing to 5.0 min.", "r²SCAN single point with band energies, 3 runs (cell with vacuum): from 45 s (80 atoms, 12 k-points, bands at 18 k-points) to 51 s (48 atoms, 12 k-points, bands at 29 k-points) on 16 vCPUs (AMD EPYC), summing to 2.4 min.", "r²SCAN single point with band energies, 2 runs (8 atoms, bands at 1 k-point): 5 s (5×5×5 k-mesh) and 5 s (4×4×4 k-mesh) on 4 vCPUs (AMD EPYC).", "HSE06 single point with band energies (8 atoms, 5×5×5 k-mesh, bands at 1 k-point): 8 s on 16 vCPUs (AMD EPYC).", "HSE06 single point, 3 runs (cell with vacuum): from 43 s (32 atoms, 6 k-points) to 2.2 min (48 atoms, 6 k-points) on 16 vCPUs (Intel Xeon), summing to 4.2 min.", "Together these used 13 vCPU-hours.", "These runs were for 4 cuts of its faces together."]}}